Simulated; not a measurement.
{"formula": "PtSnBi3", "space_group": "C2/m", "property": "relaxed structure and formation energy", "method": {"name": "r²SCAN+rVV10", "program": "dft", "known_error": "On layered crystals in our tests, it missed measured formation enthalpies by 0.08 eV per atom and volumes by 1.9% on average. Its competing phases and elements may have used any of our builds. Put on one zero, their energies agreed within 0.13 meV per atom in nine of ten, but about one magnetic run in fifty ended in another state."}, "notes": ["The hull is built from a list of measured and predicted phases of these elements, in the same method. Most of those were relaxed by a learned potential and then loosely by DFT, which in a few left the potential's cell as it was.", "In our tests the cohesive energies of 22 transition metals missed by 0.4 eV per atom on average, and a compound carries its elements' errors in proportion.", "Without spin–orbit coupling, which lowers free atoms of Tl, Pb, Bi and Po, the cohesive energy is too high.", "The states at the Fermi level are averaged over about 0.1 eV.", "A label such as Bi1 counts that element's sites, in the structure's order.", "The formation energy is relative to fcc Pt, grey Sn and rhombohedral Bi.", "Our list of phases has no other structure of this formula, so none was compared."], "values": {"formation_energy_eV_per_atom": -0.093, "energy_above_hull_meV_per_atom": 153, "cohesive_energy_eV_per_atom": 3.54, "band_gap_eV": 0.0, "states_at_fermi_level_per_eV_per_atom": 0.29, "unenhanced_sommerfeld_coefficient_mJ_per_K2_per_mol_of_atoms": 0.69, "density_g_per_cm3": 10.93, "volume_Å3_per_atom": 28.58, "magnetic_order": "none", "formation_energy_with_spin_orbit_eV_per_atom": -0.048, "band_gap_with_spin_orbit_eV": 0.0, "states_at_fermi_level_with_spin_orbit_per_eV_per_atom": 0.36, "dimensions_of_bonding": 2, "is_polar": false, "nearest_neighbours_Å": {"Pt–Sn": 2.67, "Pt–Bi": 2.81}, "neighbours": {"Pt": "2 Sn at 2.67 and 2.69 Å and 5 Bi (2 at 2.81, 2 at 2.83 and 1 at 2.98 Å)", "Sn": "2 Pt at 2.67 and 2.69 Å (104° apart), 1 Sn at 3.31 Å and 6 Bi (2 at 3.33, 2 at 3.48 and 2 at 3.55 Å)", "Bi1": "1 Pt at 2.98 Å and 3 Bi (1 at 3.02 and 2 at 3.24 Å)", "Bi2": "2 Pt at 2.81 and 2.83 Å (103° apart), 2 Bi at 3.24 and 3.50 Å and 3 Sn (1 at 3.33, 1 at 3.48 and 1 at 3.55 Å)"}, "lowest_mixture_of_other_formulas": [{"formula": "Bi", "share_of_atoms": 0.6}, {"formula": "PtSn", "space_group": "P6_3/mmc", "share_of_atoms": 0.4, "formation_energy_eV_per_atom": -0.615, "structure_is_from": "the Materials Project"}], "energy_above_that_mixture_meV_per_atom": 153}, "structure": {"cell": {"a": 10.541, "b": 8.575, "c": 6.986, "beta": 115.16}, "sites": [["Pt", "4i", 0.2058, 0, 0.0209], ["Sn", "4i", 0.0649, 0, 0.2614], ["Bi", "4i", 0.4819, 0, 0.7734], ["Bi", "8j", 0.1837, 0.2324, 0.7248]], "relaxed_in": "r²SCAN+rVV10", "before_relaxation": {"source": "a calculated one from the Alexandria database", "space_group": "C2/m", "cell": {"a": 10.653, "b": 8.741, "c": 7.118, "beta": 117.56}, "sites": [["Pt", "4i", 0.2084, 0, 0.0224], ["Sn", "4i", 0.0721, 0, 0.2644], ["Bi", "4i", 0.4764, 0, 0.7707], ["Bi", "8j", 0.1803, 0.2306, 0.7218]]}}, "notes_on_the_results": {"notes": ["DFT reaches this structure both by itself and after a learned potential has taken the relaxation's first steps. No distortion of lower symmetry was looked for, except any that an order of spins or orbitals brings, so the crystal may be unstable against one.", "The values with spin–orbit coupling rest on a further run, with no atom moved. All the others leave it out. In our tests on four compounds of Pb, formation energies lay 0.12 eV per atom below measured enthalpies on average without the coupling, and 0.03 below with it. The coupling's change in the states at the Fermi level is only rough, above all near a band's edge, since its tetrahedra aren't corrected for the bands' curvature.", "The strongest bonds, judged by their lengths, form layers, and the shortest contact between those is Sn–Bi at 3.55 Å.", "No moments survive from a start with parallel spins.", "Its electrons could fill whole bands, but these overlap the next by at least 0.90 eV."]}, "run_times": {"relaxation_and_ground_state": ["The learned potential PET-MAD, first guess at the structure, which DFT may not use (10 atoms): 13 s on 4 vCPUs (Intel Xeon).", "r²SCAN+rVV10 single point, 3 runs (10 atoms): from 17 s (36 k-points, spin-polarised) to 24 s (120 k-points, light settings) on 4 vCPUs (Intel Xeon), summing to 58 s.", "r²SCAN+rVV10 single point (10 atoms, 120 k-points, spin-polarised, light settings): 6 s on 16 vCPUs (AMD EPYC).", "r²SCAN+rVV10 relaxation, 5 runs (10 atoms): from 9 s (60 k-points, 4 steps) to 49 s (324 k-points, 8 steps) on 16 vCPUs (Intel Xeon), summing to 2.0 min.", "r²SCAN+rVV10 single point with band energies (10 atoms, 175 k-points, bands at 226 k-points): 24 s on 16 vCPUs (Intel Xeon).", "r²SCAN+rVV10 single point with density of states (10 atoms, 75 k-points, 600-point k-mesh for the density of states): 23 s on 16 vCPUs (Intel Xeon).", "r²SCAN+rVV10+SOC single point with density of states (10 atoms, 75 k-points, 600-point k-mesh for the density of states): 66 s on 16 vCPUs (Intel Xeon).", "Together these used 69 vCPU-minutes."]}}